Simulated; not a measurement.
{"formula": "C15H8Br2N2", "space_group": "P-1", "property": "electric field gradients and quadrupole couplings", "method": {"name": "r²SCAN+rVV10", "program": "dft", "known_error": "In our tests on 74 crystals, 83 quadrupole couplings of various elements lay typically 10% from the measured ones, and within 25% four times in five, though small ones can be far off."}, "notes": ["The gradients are for atoms at rest. Vzz is the tensor's principal value of largest size. A coupling is the size of eQVzz/h, for the isotope's tabulated quadrupole moment Q (Stone, IAEA, INDC(NDS)-0833, 2021). A site's number counts its element's sites in the structure's order.", "Our tests had no ²H, and no ¹⁴N in a molecule. Where water or a CH₃, NH₃ or NH₄ group turns, a measured coupling is an average, and can be far smaller.", "The remaining notes are on the crystal's structure and ground state.", "In a crystal of molecules, the gap in r²SCAN+rVV10 was typically 35 to 45% narrower than by G₀W₀ in our tests."], "caution": "Some of these results are doubtful; see the notes after them.", "structure": {"cell": {"a": 7.033, "b": 7.46, "c": 14.427, "alpha": 102.45, "beta": 97.32, "gamma": 115.15}, "sites": [["C", "2i", 0.0094, 0.2683, 0.4868], ["C", "2i", 0.0425, 0.4816, 0.7819], ["C", "2i", 0.0492, 0.2643, 0.3937], ["C", "2i", 0.0949, 0.7204, 0.6804], ["C", "2i", 0.1332, 0.6914, 0.7771], ["C", "2i", 0.1495, 0.2545, 0.5583], ["C", "2i", 0.193, 0.8593, 0.8692], ["C", "2i", 0.2045, 0.8224, 0.9601], ["C", "2i", 0.2345, 0.0569, 0.8646], ["C", "2i", 0.2296, 0.2453, 0.3726], ["C", "2i", 0.2594, 0.9805, 0.0458], ["C", "2i", 0.2872, 0.2154, 0.9493], ["C", "2i", 0.3009, 0.1757, 0.0388], ["C", "2i", 0.3274, 0.2351, 0.5353], ["C", "2i", 0.3694, 0.2303, 0.4436], ["H", "2i", 0.1312, 0.7181, 0.497], ["H", "2i", 0.1195, 0.2561, 0.6302], ["H", "2i", 0.1702, 0.6687, 0.9647], ["H", "2i", 0.2236, 0.0889, 0.7948], ["H", "2i", 0.2681, 0.9509, 0.1161], ["H", "2i", 0.2603, 0.2418, 0.3008], ["H", "2i", 0.3146, 0.3671, 0.945], ["H", "2i", 0.5083, 0.2153, 0.4267], ["N", "2i", 0.0314, 0.6887, 0.2166], ["N", "2i", 0.28, 0.7329, 0.7034], ["Br", "2i", 0.3791, 0.3982, 0.1537], ["Br", "2i", 0.4812, 0.7876, 0.3686]], "relaxed_in": "r²SCAN+rVV10", "starting_structure": "a measured one from the Crystallography Open Database"}, "values": {"sites": {"C1": {"Vzz_1e21_V_per_m2": 3.07, "asymmetry": 0.12}, "C2": {"Vzz_1e21_V_per_m2": -3.67, "asymmetry": 0.01}, "C3": {"Vzz_1e21_V_per_m2": -1.86, "asymmetry": 0.73}, "C4": {"Vzz_1e21_V_per_m2": 3.05, "asymmetry": 0.89}, "C5": {"Vzz_1e21_V_per_m2": 3.08, "asymmetry": 0.74}, "C6": {"Vzz_1e21_V_per_m2": 2.67, "asymmetry": 0.26}, "C7": {"Vzz_1e21_V_per_m2": 2.06, "asymmetry": 0.92}, "C8": {"Vzz_1e21_V_per_m2": 2.61, "asymmetry": 0.11}, "C9": {"Vzz_1e21_V_per_m2": 2.73, "asymmetry": 0.07}, "C10": {"Vzz_1e21_V_per_m2": 3.56, "asymmetry": 0.17}, "C11": {"Vzz_1e21_V_per_m2": 2.71, "asymmetry": 0.23}, "C12": {"Vzz_1e21_V_per_m2": 2.68, "asymmetry": 0.18}, "C13": {"Vzz_1e21_V_per_m2": -3.48, "asymmetry": 0.66}, "C14": {"Vzz_1e21_V_per_m2": -3.66, "asymmetry": 0.35}, "C15": {"Vzz_1e21_V_per_m2": 2.77, "asymmetry": 0.27}, "H1": {"Vzz_1e21_V_per_m2": 2.85, "asymmetry": 0.06, "isotope": "2H", "quadrupole_coupling_size_MHz": 0.197, "highest_NQR_line_MHz": 0.151}, "H2": {"Vzz_1e21_V_per_m2": 2.82, "asymmetry": 0.07, "isotope": "2H", "quadrupole_coupling_size_MHz": 0.195, "highest_NQR_line_MHz": 0.15}, "H3": {"Vzz_1e21_V_per_m2": 2.85, "asymmetry": 0.08, "isotope": "2H", "quadrupole_coupling_size_MHz": 0.197, "highest_NQR_line_MHz": 0.152}, "H4": {"Vzz_1e21_V_per_m2": 2.86, "asymmetry": 0.08, "isotope": "2H", "quadrupole_coupling_size_MHz": 0.198, "highest_NQR_line_MHz": 0.152}, "H5": {"Vzz_1e21_V_per_m2": 2.83, "asymmetry": 0.07, "isotope": "2H", "quadrupole_coupling_size_MHz": 0.196, "highest_NQR_line_MHz": 0.15}, "H6": {"Vzz_1e21_V_per_m2": 2.79, "asymmetry": 0.05, "isotope": "2H", "quadrupole_coupling_size_MHz": 0.193, "highest_NQR_line_MHz": 0.147}, "H7": {"Vzz_1e21_V_per_m2": 2.9, "asymmetry": 0.06, "isotope": "2H", "quadrupole_coupling_size_MHz": 0.201, "highest_NQR_line_MHz": 0.154}, "H8": {"Vzz_1e21_V_per_m2": 2.88, "asymmetry": 0.06, "isotope": "2H", "quadrupole_coupling_size_MHz": 0.199, "highest_NQR_line_MHz": 0.152}, "N1": {"Vzz_1e21_V_per_m2": -8.12, "asymmetry": 0.2, "isotope": "14N", "quadrupole_coupling_size_MHz": 4.01, "highest_NQR_line_MHz": 3.21}, "N2": {"Vzz_1e21_V_per_m2": -6.61, "asymmetry": 0.41, "isotope": "14N", "quadrupole_coupling_size_MHz": 3.26, "highest_NQR_line_MHz": 2.78}, "Br1": {"Vzz_1e21_V_per_m2": 73.2, "asymmetry": 0.1, "Vzz_axis": "towards a neighbouring C", "isotope": "79Br", "quadrupole_coupling_size_MHz": 546, "highest_NQR_line_MHz": 274}, "Br2": {"Vzz_1e21_V_per_m2": 72.9, "asymmetry": 0.12, "Vzz_axis": "towards a neighbouring C", "isotope": "79Br", "quadrupole_coupling_size_MHz": 544, "highest_NQR_line_MHz": 273}}}, "ground_state": {"method": "r²SCAN+rVV10", "program": "dft", "energy_above_hull_meV_per_atom": 427, "magnetic_order": "none"}, "notes_on_the_results": {"notes": ["By Löwdin's projections, Br1's p orbital along the axis of Vzz holds 1.21 electrons, and the two across it 1.94 each on average; Br2's p orbital along the axis of Vzz holds 1.19 electrons, and the two across it 1.93 each on average. These counts move charge from anions to cations, so they compare only between sites with like neighbours, and to about 0.03 electron. In our tests such counts followed large changes of a gradient, but not always those of about 10%.", "Where the asymmetry is near 1, Vzz's sign and axis say little.", "The remaining notes are on the crystal's structure and ground state.", "Its volume ends 8% smaller than in the measured structure from which it began. The calculation leaves out thermal and zero-point expansion."]}, "run_times": {"this_property": ["r²SCAN+rVV10 single point with electric field gradients (54 atoms, 72 k-points): 33 s on 16 vCPUs (AMD EPYC).", "r²SCAN+rVV10 single point (54 atoms, 72 k-points): 52 s on 16 vCPUs (AMD EPYC).", "Together these used 23 vCPU-minutes."]}}